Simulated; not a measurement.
{"formula": "Ge4SeS3", "space_group": "P-1", "property": "a dopant's or impurity's charge states, levels and formation energy", "of": {"defect": "Na on Ge's site", "site": ["Ge", "2i", 0.3783, 0.2491, 0.8775]}, "series": ["Guests on Ge's site in Ge4SeS3 (P-1)", "Na on Ge's site in different crystals"], "results": {"r²SCAN+rVV10": {"method": {"name": "r²SCAN+rVV10 supercell at one k-point, searched from several starting structures in PBEsol, corrected for its size, and set against HSE06's band edges, with the energies of the states that are stable or nearly so from a larger supercell of 144 atoms at four k-points", "program": "VASP 6.6.1 for the supercells and the alignment of the band edges, and our DFT code for the host's permittivities, gap in HSE06 and competing phases, with our own scripts for the search, the relaxations and the size correction", "known_error": "As it's run here, 23 levels of single acceptors were 0.20 eV from measured ones on average, or 48% of their mean depth, and mostly too deep. It gave no value for 1 more, which may be the harder ones. The tests of the method as it's run here weren't blind: the calculation, and our rules for which values count, were refined after results on those cases had been seen, though nothing was fitted to them. With earlier builds and no larger supercell, a blind test missed our pass mark on 15 acceptors, whose depths were 0.20 eV from measured ones on average (75% of the mean depth), and mostly too large. Formation energies were checked only for 8 interstitial 3d metals in Si, and were 0.43 eV (16%) from measured ones on average, and mostly too low.", "formation_energies": "They are VASP's, all raised by 0.04 eV, which is our DFT code's difference from it on single points at a charge of −1, each with its own elements. That is because VASP's PAW files here are lighter."}, "values": {"host_band_gap_in_HSE06_eV": 1.62, "stable_charges": [0, -1], "transition_levels": [{"charges": "0/-1", "rests_on": "a hydrogen-like model with r²SCAN's band mass", "above_valence_band_eV": 0.04, "below_conduction_band_eV": 1.57, "kind": "shallow acceptor"}], "formation_energy_with_fermi_level_at_valence_band_top_eV": {"0": 0.99, "-1": 1.03}, "formation_energy_with_fermi_level_in_mid_gap_eV": 0.22, "growth_for_these_energies": {"favours_the_defect": "most", "chemical_potentials_from_elements_at_0_K_eV": {"Na": -2.17, "Ge": 0.0}, "in_equilibrium_with": ["the phases into which the crystal would decompose, in its place", "elemental Ge", "solid GeS₂ from the Materials Project", "solid Na₂Ge₂S₅ (structure by analogy)"]}}, "bader_charges": {"method": "Bader's partition of r²SCAN+rVV10's density in our DFT code, on VASP's structures and spins, in units of e. They are usually much smaller than formal charges.", "by_the_cell's_charge": {"−1": {"guest": 0.86, "atom_that_it_replaces": 0.86, "nearest_neighbours": [{"element": "Ge", "count": 2, "mean_charge": 0.78, "in_the_perfect_crystal": 0.83}, {"element": "S", "count": 6, "mean_charge": -0.92, "in_the_perfect_crystal": -0.86}]}}}, "second_code": {"method": "Our DFT code repeated the stable states in r²SCAN+rVV10 as single points on VASP's structures and spins, with its own PAW files and its own energies of the elements. It then searched each for a lower electronic state, with the spin free and the atoms held. The structures, the band edges, any change in a larger supercell and any hydrogen-like estimate are taken from the first calculation, so those aren't checked.", "formation_energy_from_the_elements_in_mid_gap": {"VASP_eV": -1.99, "dft_eV": -1.95, "difference_as_percent": 1.9}, "search_by_charge": {"−1": "It found no state more than 0.05 eV lower."}}}, "HSE06": {"method": {"name": "HSE06 supercell at one k-point, with the atoms relaxed from where r²SCAN+rVV10 left them after a search in PBEsol, and corrected for its size, with r²SCAN+rVV10's changes of energy in a larger supercell of 144 atoms at four k-points", "program": "Our DFT code, after the semilocal runs in VASP 6.6.1, with our own scripts for the search, the relaxations and the size correction", "known_error": "As it's run here, 22 levels of single acceptors were 0.12 eV from measured ones on average, or 29% of their mean depth. It gave no value for 2 more, which may be the harder ones. The tests of the method as it's run here weren't blind: the calculation, and our rules for which values count, were refined after results on those cases had been seen, though nothing was fitted to them."}, "values": {"host_band_gap_eV": 1.64, "stable_charges": [0, -1], "transition_levels": [{"charges": "0/-1", "rests_on": "a hydrogen-like model with r²SCAN's band mass", "above_valence_band_eV": 0.04, "below_conduction_band_eV": 1.59, "kind": "shallow acceptor"}]}}, "DD-RSH-CAM": {"method": {"name": "DD-RSH-CAM supercell at one k-point, with the atoms relaxed from where r²SCAN+rVV10 left them after a search in PBEsol, and corrected for its size, with r²SCAN+rVV10's changes of energy in a larger supercell of 144 atoms at four k-points", "program": "Our DFT code, after the semilocal runs in VASP 6.6.1, with our own scripts for the search, the relaxations and the size correction", "known_error": "As it's run here, 20 levels of single acceptors were 0.53 eV from measured ones on average, or 122% of their mean depth, and mostly too deep. We count that as a miss. It gave no value for 4 more, which may be the harder ones. The tests of the method as it's run here weren't blind: the calculation, and our rules for which values count, were refined after results on those cases had been seen, though nothing was fitted to them."}, "values": {"host_band_gap_eV": 1.57, "stable_charges": [0, -1], "transition_levels": [{"charges": "0/-1", "rests_on": "a hydrogen-like model with r²SCAN's band mass", "above_valence_band_eV": 0.04, "below_conduction_band_eV": 1.53, "kind": "shallow acceptor"}]}}}, "agreement": "The functionals r²SCAN+rVV10, HSE06 and DD-RSH-CAM agree that this defect can turn negative (an acceptor level), and that it is stable at a charge of 0 and −1. A level counts here however deep it is, and needn't dope the crystal. The one level that can be compared is (0/−1): r²SCAN+rVV10, HSE06 and DD-RSH-CAM make it shallow by the same hydrogen-like model, and differ by 1% of the gap. These results aren't independent: the hybrids start from r²SCAN+rVV10's structures and spins, or from each other's, and try no other charge, and r²SCAN+rVV10 takes HSE06's band edges.", "formation_energy_from_the_elements_in_mid_gap": {"about": "The guest comes from its element at 0 K, and any atom that it replaces returns to its own, so no compound limits their chemical potentials. The Fermi level is in the middle of HSE06's gap, and each method has its own lowest charge there. The elements have r²SCAN's structures and magnetic orders in each method, but for weak moments and moves worth under 0.05 eV, and any change that r²SCAN found in a larger supercell is added in each. Unless it's noted otherwise, the r²SCAN and rev-vdW-DF2 values are VASP's, shifted by our DFT code's difference from it on single points in r²SCAN. The HSE06 value comes from the same code and supercells as its levels, with no dispersion forces. The rev-vdW-DF2 value comes from single points in VASP on r²SCAN's structures and spins, at each charge within 0.5 eV of the lowest in r²SCAN. HSE06's and rev-vdW-DF2's formation energies haven't been checked against measurements.", "r²SCAN+rVV10": {"program": "VASP, shifted towards our DFT code", "charge": -1, "energy_eV": -1.95}, "HSE06": {"program": "our DFT code", "charge": -1, "energy_eV": -1.79, "by_charge_with_fermi_level_at_valence_band_top_eV": {"−1": -0.98}}, "rev-vdW-DF2": {"program": "VASP, shifted towards our DFT code", "charge": -1, "energy_eV": -1.37}, "agreement": {"on_the_sign": "they agree", "spread_eV": 0.58, "spread_as_percent_of_the_mean_size": 34}}, "explaining_quantities": {"about": "These are for the first supercell, and the charges that came out stable, except those whose energy is only an estimate. Each functional relaxes from the last one's structure, and stops once it's predicted to gain under 8 meV more (16 in r²SCAN, after its first step), so distances may be a few hundredths of an Å off its own minimum, or still the last one's. One k-point can split bonds that should be equal, by as much as 6% for a soft centre in a narrow gap, and so a splitting of that size doesn't show a real distortion. A guest's move off its site may be false too. Orbitals are Kohn–Sham ones at the supercell's one k-point, which misses the band edges, and count from that functional's own valence-band top with no correction for the cell's charge, so they aren't transition levels. The nearest atoms needn't all be bonded.", "host_band_edges_on_r²SCAN+rVV10's_structure_with_the_mean_potentials_aligned": {"r²SCAN+rVV10": {"valence_band_top_eV": 0.0, "conduction_band_bottom_eV": 1.24}, "HSE06": {"valence_band_top_eV": -0.19, "conduction_band_bottom_eV": 1.43}}, "host_static_permittivity_in_r²SCAN_principal_values": [16.8, 17.2, 20.9], "r²SCAN+rVV10": {"moments_and_shares": "within VASP's atomic spheres", "nearest_atoms_of_the_replaced_atom_Å": {"S": [2.44, 2.44, 2.45]}, "by_charge": {"-1": {"nearest_atoms_Å": {"S": [2.74, 2.76, 2.77, 3.19, 3.21, 3.3], "Ge": [3.2, 3.23]}, "guest_off_its_site_Å": 0.27, "largest_move_of_a_host_atom_Å": 0.2, "the_cell's_moment_μB": 0, "highest_filled_orbital": {"eV": -0.19, "percent_on_the_guest": 0}, "lowest_empty_orbital": {"eV": 1.36, "percent_on_the_guest": 0}}}}, "HSE06": {"moments_and_shares": "Hirshfeld's and Voronoi's, in our DFT code", "nearest_atoms_of_the_replaced_atom_Å": {"S": [2.43, 2.44, 2.44]}, "by_charge": {"-1": {"nearest_atoms_Å": {"S": [2.75, 2.77, 2.78, 3.22, 3.23, 3.3], "Ge": [3.24, 3.24]}, "guest_off_its_site_Å": 0.26, "largest_move_of_a_host_atom_Å": 0.22, "the_cell's_moment_μB": 0, "highest_filled_orbital": {"eV": -0.2, "percent_on_the_guest": 0}, "lowest_empty_orbital": {"eV": 1.76, "percent_on_the_guest": 1}}}}, "DD-RSH-CAM": {"moments_and_shares": "Hirshfeld's and Voronoi's, in our DFT code", "nearest_atoms_of_the_replaced_atom_Å": {"S": [2.44, 2.44, 2.45]}, "by_charge": {"-1": {"nearest_atoms_Å": {"S": [2.75, 2.77, 2.77, 3.21, 3.23, 3.3], "Ge": [3.23, 3.24]}, "guest_off_its_site_Å": 0.26, "largest_move_of_a_host_atom_Å": 0.21, "the_cell's_moment_μB": 0, "highest_filled_orbital": {"eV": -0.19, "percent_on_the_guest": 0}, "lowest_empty_orbital": {"eV": 1.71, "percent_on_the_guest": 1}}}}}, "structure": {"host": {"relaxed_in": "r²SCAN+rVV10", "relaxed_by": "our DFT code", "cell": {"a": 5.773, "b": 5.773, "c": 11.269, "alpha": 101.96, "beta": 101.63, "gamma": 101.46}, "sites": [["Ge", "2i", 0.1141, 0.2519, 0.1172], ["Ge", "2i", 0.2436, 0.6238, 0.6297], ["Ge", "2i", 0.2426, 0.8629, 0.371], ["Ge", "2i", 0.3783, 0.2491, 0.8775], ["Se", "2i", 0.299, 0.2985, 0.3499], ["S", "2i", 0.1939, 0.2135, 0.657], ["S", "2i", 0.2077, 0.6946, 0.1495], ["S", "2i", 0.2966, 0.8087, 0.8512]], "starting_structure": "an ordered model of a disordered alloy, made by putting other elements into a structure from the Materials Project or the Crystallography Open Database and relaxing it with the learned potential PET-OMat"}, "defect_in_r²SCAN+rVV10": {"supercell_vectors_Å": [[2.353, -11.303, 0.0], [-11.546, -0.059, -0.001], [-3.515, 2.827, -10.665]], "the_16_nearest_atoms_from_the_guest_by_charge_Å": {"-1": [["S", -0.38, 0.28, -2.7], ["S", 2.72, 0.31, -0.37], ["S", 0.3, -2.73, -0.38], ["S", -0.88, 3.03, -0.51], ["Ge", -1.93, -0.83, 2.42], ["S", -3.15, 0.25, -0.55], ["Ge", 0.41, 2.0, 2.5], ["S", 1.47, -1.24, 2.68], ["Ge", -2.01, -3.05, -0.11], ["Ge", 2.59, 2.64, -0.1], ["S", -2.0, 1.6, 2.8], ["Ge", -0.49, 2.62, -2.92], ["Ge", -2.68, -0.11, -2.94], ["Ge", 3.03, -0.02, -2.7], ["Ge", 0.63, -2.98, -2.7], ["Ge", -3.24, 2.64, -0.18]]}}}, "notes": {"on all the methods": ["Charges from +1 to −1 were calculated, in a supercell of 64 atoms whose images lie 11.5 Å apart. There, at one mean-value k-point, away from Γ, VASP relaxed 41 defect structures with PBEsol, and then, with r²SCAN+rVV10, the best at each charge that the defect held. A relaxation stops, often at its first step in the second functional, once it is predicted to gain under 4 meV more in the first or 8 meV in the second (16 after its first step), and that gain is counted. One that runs out of steps may have up to 50 meV left. The size correction (after Kumagai and Oba) uses a static permittivity of 17 to 21 by axis. Of the structures in PBEsol, 4 began from random distortions on the reported site, at a charge of −1. Where PBEsol left other forms near the best there, the lowest few were relaxed in r²SCAN+rVV10 too. Last, two in PBEsol began from the best structure of a nearby charge. That stage found no clearly lower state that is counted. Each of three sites of Ge had its own search through the charges. The numbers here are for the site Ge4, on which the defect costs least in r²SCAN+rVV10, to within 0.05 eV, at a charge of −1. Of the four sites that Ge has, only three were calculated.", "The levels on the other sites are only for information, and are from r²SCAN+rVV10's energies in the first supercell, counted from HSE06's valence-band top. On Ge3 it costs 0.08 eV more in mid-gap, and has (0/−1) shallow, about 0.043 eV from the valence-band top by a hydrogen-like model. On Ge1 it costs 0.08 eV more in mid-gap, and has (0/−1) shallow, about 0.043 eV from the valence-band top by a hydrogen-like model.", "Only the nearest neighbours are listed, so longer bonds may be left out.", "An element's sites are numbered in the order in which the structure lists them.", "Every value leaves out spin–orbit coupling, which in r²SCAN+rVV10 hardly changes the host's gap.", "The host was relaxed with its symmetry kept. On a coarser k-mesh that both codes took, VASP's gap with the supercell's PAW files differs from our DFT code's in HSE06 by +0.005 eV (+0.3%), and in DD-RSH-CAM by +0.045 eV (+2.9%). The conduction-band bottom is set by our DFT code's gap, so depths below it from VASP's cells would change by as much against VASP's own.", "DD-RSH-CAM's share of exact exchange comes from the electronic permittivity in r²SCAN, and wasn't made self-consistent. Fitted to the screening in the random-phase approximation on r²SCAN's bands, its inverse range is 1.26 Å⁻¹.", "The search can still miss a lower structure. In 91 settled defects of a random sample, twelve further random starting structures at each charge that they held lowered the least energy at some Fermi level by over 0.1 eV in 11, in r²SCAN's first supercell. The median of those falls was 0.4 eV (17% of the gap), and the largest 1.9 eV. Counting unstable charges too, 27 of 424 states fell by over 0.1 eV. This record's values include no such further random structures.", "To scale any error here, 0.1 eV is 6.2% of this crystal's gap in HSE06. The tests and other runs of ours that the methods' notes cite mostly used earlier builds of the programs."], "on r²SCAN+rVV10": ["Aligned by the mean electrostatic potential, HSE06's valence-band top lies 0.19 eV below r²SCAN+rVV10's, and its conduction-band bottom 0.19 eV above r²SCAN+rVV10's, whose gap is 1.24 eV with the supercell's settings. Unless it is said below, a deep level stays put while those edges move, so its depth changes by that edge's shift.", "With r²SCAN+rVV10, VASP also relaxed the states that are stable or nearly so in a larger supercell, of 144 atoms whose images lie 15.3 Å apart, and corrected them likewise. That changed their energies by +0.01 eV at −1. In that cell they and the perfect crystal were last relaxed with four k-points in place of one, which by itself changed their energies by up to 0.02 eV. The results include those changes, while the structures are the first cell's. Any other charge takes the change of the nearest one that was repeated. Counting from the valence-band top, the first cell alone gave (0/−1) shallow, about 0.043 eV from the valence-band top by a hydrogen-like model.", "The level (0/−1) is shallow: no deeper state of its hole was found by a search that began in PBEsol, and a hydrogen-like model with a calculated band mass of 1.1 free-electron masses binds it by roughly 0.043 eV.", "At a charge of −1, it has 6 S at 2.74 to 3.30 Å and 2 Ge at 3.20 to 3.23 Å, where Ge had 4 S at 2.44 to 3.37 Å and 2 Ge at 3.36 to 3.39 Å, and lies 0.3 Å off the site.", "These energies put the crystal 27 meV per atom above its competing phases of other formulas, which is within the functional's error, so it is taken as level with them, which narrows the chemical potentials' range or fixes them.", "With the Fermi level at the valence-band top, the formation energy is 1.93 eV at a charge of +1. By these runs that charge is never stable, and in a larger cell the defect may not keep it.", "With the Fermi level less than 0.59 eV below the conduction-band bottom its energy is below zero, so it would form until it had pushed the Fermi level back.", "The chemical potentials rest on energies at 0 K in r²SCAN+rVV10, by our DFT code, of the elements, the host and any competing phases, each relaxed within its symmetry and searched for lower magnetic states in small cells. Those phases were picked from lists of known and predicted crystals by earlier calculations and learned potentials' estimates, so one may have been missed. Unmeasured cells that seem to be only the host with a little of the guest weren't counted."], "on HSE06": ["Our DFT code then relaxed the perfect cell and three of the defect's structures in HSE06, on the same lattice but without dispersion forces. The perfect cell's atoms moved by up to 0.02 Å, which gained 0.02 eV, and the defect's structures were given the same moves beforehand. The valence-band top and the gap of 1.64 eV are HSE06's by our DFT code for the crystal's own cell, whose atoms were relaxed likewise, but on a k-mesh and with its symmetry kept. That widened the gap by 0.02 eV.", "At each structure's end our DFT code searched for a lower electronic state, with the net spin free. The atoms were held in that search, so it can miss a state that is lower only once they have moved. For the states that count it found none more than 0.03 eV lower.", "With r²SCAN+rVV10, VASP also relaxed the states that are stable or nearly so in a larger supercell, of 144 atoms whose images lie 15.3 Å apart, and corrected them likewise. That changed their energies by +0.01 eV at −1. In that cell they and the perfect crystal were last relaxed with four k-points in place of one, which by itself changed their energies by up to 0.02 eV. HSE06 wasn't run in that cell, and its energies at those charges are given the same changes. Any other charge takes the change of the nearest one that was repeated.", "As the Fermi level rises through the gap, the defect's charge goes from 0 to −1. (0/−1) is shallow: no deeper state of its hole was found, and a hydrogen-like model with a calculated band mass of 1.1 free-electron masses binds it by roughly 0.043 eV. No positive state was found to be stable in the gap (though the crossing (+1/−1) lies only 0.38 eV inside the valence band).", "Counting from the valence-band top, the study from r²SCAN+rVV10's energies, in HSE06's gap of 1.62 eV on r²SCAN's structure, has (0/−1) shallow, about 0.043 eV from the valence-band top by a hydrogen-like model.", "At a charge of −1, it has 6 S at 2.75 to 3.30 Å and 2 Ge at 3.24 Å, where Ge had 5 S at 2.43 to 3.43 Å and 2 Ge at 3.37 to 3.40 Å, and lies 0.3 Å off the site.", "At a charge of +1 it can rearrange, but the best such structure that was found misses being stable by 0.80 eV where it comes nearest: it has 5 S at 2.72 to 3.12 Å and 2 Ge at 2.89 to 3.16 Å, where Ge had 3 S at 2.43 Å, and lies 0.7 Å off the site, and 2 S atoms have moved 0.7 to 0.8 Å off their sites, and two S have formed a bond of 2.12 Å.", "In HSE06 some of the charge is in a band at a charge of 0, so that state is left out.", "The defect's own relaxation in HSE06 gained 0.03 eV at +1 and 0.01 eV at −1.", "These further numbers aren't settled. A state at a charge of 0 isn't counted, since some of the charge is in a band. If it is counted, then by HSE06's own states, at +1, 0 and −1, (0/−1) lies 0.00 eV above the valence-band top. The energy of so spread a hole depends on the cell. At its one k-point, the perfect crystal's highest filled level lies 0.21 eV below the valence-band top, and the hole gains up to 0.09 eV by exchange with itself.", "A shallow level's depth isn't the hybrid's own, since the model takes the mass and permittivity that the study in r²SCAN used."], "on DD-RSH-CAM": ["Our DFT code then relaxed the perfect cell and three of the defect's structures in DD-RSH-CAM, on the same lattice but without dispersion forces. The perfect cell's atoms moved by up to 0.01 Å, which gained 0.01 eV, and the defect's structures were given the same moves beforehand. The valence-band top and the gap of 1.57 eV are DD-RSH-CAM's by our DFT code for the crystal's own cell, whose atoms were relaxed likewise, but on a k-mesh and with its symmetry kept. That widened the gap by 0.01 eV. DD-RSH-CAM's share of exact exchange falls from 100% at short range to 9% at long range, which is the inverse of the crystal's electronic permittivity, and is half way between at 0.4 Å.", "At each structure's end our DFT code searched for a lower electronic state, with the net spin free. The atoms were held in that search, so it can miss a state that is lower only once they have moved. For the states that count it found none more than 0.03 eV lower.", "With r²SCAN+rVV10, VASP also relaxed the states that are stable or nearly so in a larger supercell, of 144 atoms whose images lie 15.3 Å apart, and corrected them likewise. That changed their energies by +0.01 eV at −1. In that cell they and the perfect crystal were last relaxed with four k-points in place of one, which by itself changed their energies by up to 0.02 eV. DD-RSH-CAM wasn't run in that cell, and its energies at those charges are given the same changes. Any other charge takes the change of the nearest one that was repeated.", "As the Fermi level rises through the gap, the defect's charge goes from 0 to −1. (0/−1) is shallow: no deeper state of its hole was found, and a hydrogen-like model with a calculated band mass of 1.1 free-electron masses binds it by roughly 0.043 eV. No positive state was found to be stable in the gap (though the crossing (+1/−1) lies only 0.37 eV inside the valence band).", "Counting from the valence-band top, the study from r²SCAN+rVV10's energies, in HSE06's gap of 1.6 eV, has (0/−1) shallow, about 0.043 eV from the valence-band top by a hydrogen-like model.", "At a charge of −1, it has 6 S at 2.75 to 3.30 Å and 2 Ge at 3.24 Å, where Ge had 5 S at 2.43 to 3.43 Å and 2 Ge at 3.36 to 3.39 Å, and lies 0.3 Å off the site.", "At a charge of +1 it can rearrange, but the best such structure that was found misses being stable by 0.79 eV where it comes nearest: it has 5 S at 2.71 to 3.12 Å and 2 Ge at 2.89 to 3.16 Å, where Ge had 3 S at 2.44 Å, and lies 0.7 Å off the site, and 2 S atoms have moved 0.8 Å off their sites, and two S have formed a bond of 2.13 Å.", "In DD-RSH-CAM some of the charge is in a band at a charge of 0, so that state is left out.", "The defect's own relaxation in DD-RSH-CAM gained 0.02 eV at +1 and 0.01 eV at −1.", "These further numbers aren't settled. A state at a charge of 0 isn't counted, since some of the charge is in a band. If it is counted, then by DD-RSH-CAM's own states, at +1, 0 and −1, (0/−1) lies 0.07 eV above the valence-band top. The energy of so spread a hole depends on the cell. At its one k-point, the perfect crystal's highest filled level lies 0.20 eV below the valence-band top, and the hole gains up to 0.15 eV by exchange with itself.", "A shallow level's depth isn't the hybrid's own, since the model takes the mass and permittivity that the study in r²SCAN used."]}, "run_times": ["HSE06 single point, with a search for lower states, in our DFT code (64 atoms): 220 s on 8 vCPUs (AMD EPYC).", "HSE06 relaxation, with a search for lower states, in our DFT code, 4 runs (64 atoms): 178 to 818 s each on 8 vCPUs (Intel Xeon).", "HSE06 band edges of the host in our DFT code, 2 runs (16 atoms): 18 to 26 s each on 16 vCPUs (AMD EPYC).", "HSE06 relaxation of the host's own cell in our DFT code (16 atoms): 64 s on 8 vCPUs (Intel Xeon).", "DD-RSH-CAM single point, with a search for lower states, in our DFT code (64 atoms): 381 s on 8 vCPUs (Intel Xeon).", "DD-RSH-CAM relaxation, with a search for lower states, in our DFT code, 4 runs (64 atoms): 207 to 667 s each on 8 vCPUs (AMD EPYC, Intel Xeon).", "DD-RSH-CAM band edges of the host in our DFT code, 2 runs (16 atoms): 22 to 32 s each on 16 vCPUs (AMD EPYC).", "DD-RSH-CAM relaxation of the host's own cell in our DFT code (16 atoms): 215 s on 8 vCPUs (Intel Xeon).", "HSE06 single point of a reference in our DFT code, 2 runs (1 to 2 atoms): 14 to 16 s each on 8 vCPUs (AMD EPYC).", "r²SCAN+rVV10 single point, with a search for lower states, in our DFT code, 2 runs (64 atoms): 44 to 129 s each on 8 vCPUs (AMD EPYC, Intel Xeon).", "r²SCAN+rVV10 single point of a reference in our DFT code, 2 runs (1 to 2 atoms): 3 to 5 s each on 8 vCPUs (AMD EPYC, Intel Xeon)."]}